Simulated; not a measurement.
{"formula": "LiScSiO4", "space_group": "Pnma", "property": "surface energy and band edges", "of": {"face": "(0 1 0)", "termination": "half a plane of Li, with O at 0.23 Å beneath it as cut"}, "method": {"name": "r²SCAN on a slab, with HSE06 for the band edges that are marked so", "program": "dft", "known_error": "In our tests on ten faces, ionisation energies were on average 0.4 eV off in HSE06 and 0.8 in r²SCAN, and up to 1.1 and 1.7 too low (MgO), and seven faces' affinities 0.3 and 0.4 eV off on average, and up to 0.9 and 1.2; the surface energy is untested."}, "notes": ["The band edges are the crystal's own, and leave out the face's states in the gap.", "The cut leaves half of one plane on each side, and a face that ends in a whole plane can have very different values.", "The cut breaks 12.0 Li–O (2.14 to 2.23 Å) and 8.0 Sc–O (2.09 Å) bonds per nm², for the two new faces together.", "The slab is bare and stoichiometric. A learned potential (PET-OMat) chose its cut and starting positions, from which r²SCAN relaxed it, with its middle held. A reconstruction may have been missed.", "The remaining notes are on the crystal's structure and ground state.", "The gap in r²SCAN is typically 20 to 30% too narrow, by our tests."], "structure": {"cell": {"a": 10.414, "b": 5.97, "c": 4.807}, "sites": [["Li", "4a", 0, 0, 0], ["Sc", "4c", 0.2256, 0.25, 0.4924], ["Si", "4c", 0.4094, 0.25, 0.9314], ["O", "4c", 0.0528, 0.25, 0.699], ["O", "4c", 0.4004, 0.25, 0.2646], ["O", "8d", 0.1679, 0.5393, 0.2824]], "relaxed_in": "r²SCAN", "starting_structure": "a measured one from the Crystallography Open Database", "slab": {"atoms": 84, "thickness_A": 17.9, "surface_cell": {"a": 4.81, "b": 10.41, "gamma": 90.0}}}, "values": {"surface_energy_J_per_m2": 1.12, "ionisation_energy_eV": 7.22, "electron_affinity_eV": 1.93, "ionisation_energy_hse06_eV": 8.04, "electron_affinity_hse06_eV": 1.39, "gap_at_face_eV": 4.8, "filled_surface_states_above_valence_top_eV": 0.49, "tensile_surface_stress_averaged_over_directions_N_per_m": -0.5, "outer_atoms_move_out_from_slab_middle_A": {"Li": -0.11}}, "ground_state": {"method": "r²SCAN", "program": "dft", "energy_above_hull_meV_per_atom": 0, "magnetic_order": "none"}, "run_times": {"this_property": ["The learned potential PET-OMat, first guess at the structure, which DFT may not use (28 atoms): 15 s on 4 vCPUs (AMD EPYC).", "The learned potential PET-OMat, screening and relaxations of candidate slabs, 4 runs: from 3.4 min (at most 128 atoms, 1 face) to 15 min (at most 128 atoms, 12 faces) on 16 vCPUs (AMD EPYC), summing to 31 min.", "r²SCAN relaxation in a fixed cell, 5 runs (cell with vacuum): from 9 s (28 atoms, 12 k-points, 6 steps) to 73 s (56 atoms, 8 k-points, 22 steps) on 16 vCPUs (AMD EPYC), summing to 2.6 min.", "r²SCAN single point, 6 runs (cell with vacuum): from 12 s (56 atoms, 6 k-points) to 51 s (84 atoms, 10 k-points) on 16 vCPUs, summing to 2.4 min.", "r²SCAN single point, 5 runs (28 atoms): from 12 s (60 k-points) to 25 s (20 k-points, cell with vacuum) on 4 vCPUs (AMD EPYC), summing to 82 s.", "r²SCAN single point with band energies, 2 runs (cell with vacuum): 40 s (84 atoms, 10 k-points, bands at 18 k-points) and 43 s (56 atoms, 20 k-points, bands at 28 k-points) on 16 vCPUs.", "r²SCAN single point with band energies, 2 runs (28 atoms, bands at 1 k-point): 13 s (16 k-points) and 15 s (30 k-points) on 4 vCPUs (AMD EPYC).", "HSE06 single point with band energies (28 atoms, 16 k-points, bands at 1 k-point): 13 s on 16 vCPUs (AMD EPYC).", "HSE06 single point, 2 runs (cell with vacuum): 16 s (28 atoms, 9 k-points) and 74 s (56 atoms, 6 k-points) on 16 vCPUs (AMD EPYC).", "Together these used 11 vCPU-hours.", "These runs were for 4 cuts of its faces together."]}}